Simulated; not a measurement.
{"formula": "VCoRuIr", "space_group": "Pmmm", "property": "magnetic ground state among collinear orders", "method": {"name": "r²SCAN", "program": "dft", "known_error": "On metals of V to Ni other than oxides and halides in our tests, it told rightly whether a magnet has a net moment or is an antiferromagnet in 82 of 96, made strong magnets' net moments 14% too large on average, and gave moments to 13 of 22 that have no magnetic order. Its competing phases and elements may have used any of our builds. Put on one zero, their energies agreed within 0.13 meV per atom in nine of ten, but about one magnetic run in fifty ended in another state."}, "notes": ["The moments are spins alone, and a site's is that within a sphere whose radius is about 0.4 of its atom's shortest bond.", "The values with spin–orbit coupling rest on a further run, with no atom moved and the spins started along c. All the others leave it out.", "r²SCAN puts the magnetic metals Cr, Fe and Co too low in energy beside many of their compounds, so one that has been made can seem unstable, most of all where that element is among its competing phases.", "Plain r²SCAN's moments in the antiferromagnetic metals that we tested were about right where the measured ones are large, but 1 to 2 μB too high where those are about 2 μB or less. Plain r²SCAN also gives moments, small or large, to many metals that have no magnetic order."], "caution": "Some of these results are doubtful; see the notes after them.", "structure": {"cell": {"a": 3.596, "b": 3.762, "c": 3.779}, "sites": [["V", "1a", 0, 0, 0], ["Co", "1g", 0, 0.5, 0.5], ["Ru", "1f", 0.5, 0.5, 0], ["Ir", "1d", 0.5, 0, 0.5]], "relaxed_in": "r²SCAN", "starting_structure": "a calculated one from the Alexandria database"}, "values": {"magnetic_order": "antiferromagnetic", "kind_of_order_is_decided_in_this_method": true, "net_moment_μB_per_formula_unit": 0.0, "site_moments_μB": {"Co": [1.28, -1.28]}, "with_spin_orbit": {"sizes_of_spin_moments_μB": {"Co": 1.24}}, "without_it_on_the_same_k_points": {"sizes_of_spin_moments_μB": {"Co": 1.24}}, "list_of_orders": [{"order": "the ground state's order (spins opposed in none of the Co–Co pairs at 3.59 Å, all at 3.75 Å and all at 3.77 Å)", "energy_meV_per_magnetic_atom": -13.2}, {"order": "spins opposed in none of the Co–Co pairs at 3.59 Å, all at 3.75 Å and none at 3.77 Å", "energy_meV_per_magnetic_atom": -12.4}, {"order": "spins opposed in none of the Co–Co pairs at 3.59 Å, all at 3.75 Å and half at 3.77 Å", "energy_meV_per_magnetic_atom": -12.2}, {"order": "spins opposed in none of the Co–Co pairs at 3.59 Å, none at 3.75 Å and all at 3.77 Å", "energy_meV_per_magnetic_atom": -7.9}, {"order": "parallel spins on Co with V opposed (0.9 μB on Co)", "energy_meV_per_magnetic_atom": 0}, {"order": "spins opposed in all of the Co–Co pairs at 3.59 Å, none at 3.75 Å and none at 3.77 Å", "energy_meV_per_magnetic_atom": 10.8}]}, "ground_state": {"method": "r²SCAN", "program": "dft", "energy_above_hull_meV_per_atom": 67}, "notes_on_the_results": {"notes": ["By their coarse meshes of k-points, the list's energies can be several meV off.", "Spins are parallel out to 3.60 Å, and opposed in all of the Co–Co pairs at 3.76 Å and in all at 3.78 Å. The spins form alternating (011) layers, 2.7 Å apart.", "This is the lowest state found from 11 collinear starts. The list's distances and energies, per Co, are from rougher runs with fewer k-points, on the structure relaxed from parallel spins. With the two compared states relaxed and with the full k-points, this state lies 14.8 meV per Co below the state that parallel spins led to. The list leaves out further states, from +13.3 up."]}}